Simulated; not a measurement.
{"formula": "Bi2NiSnO6", "space_group": "P2_1/c", "property": "band gap", "method": {"name": "HSE06, without phonons or spin–orbit coupling, but for the values that name the coupling", "program": "dft", "known_error": "In our tests on 44 magnetic insulators of 3d metals, HSE06 missed the measured gap, mostly an edge of absorption, by 0.7 eV on average, and was usually too wide."}, "notes": ["HSE06's band edges were sought on its k-mesh, at points where the ground state's bands lie at or near their edges, and where its own levels pointed to a narrower gap. So a place that symmetry doesn't fix is usually taken from those bands, and is only rough.", "Excitations within a partly filled d shell can absorb light far below this gap.", "That is with the moments along c, and is only an estimate, since a magnet's band edges may be other states in the two methods.", "Coordinates of k are in the reciprocal axes of the conventional cell.", "The remaining notes are on the crystal's structure and ground state.", "r²SCAN+U can choose the wrong magnetic order, or give one to a crystal that really has none."], "structure": {"cell": {"a": 5.491, "b": 5.839, "c": 9.589, "beta": 124.41}, "sites": [["Bi", "4e", 0.2409, 0.0483, 0.7507], ["Ni", "2a", 0, 0, 0], ["Sn", "2d", 0.5, 0, 0.5], ["O", "4e", 0.1365, 0.1863, 0.4514], ["O", "4e", 0.2707, 0.6953, 0.4495], ["O", "4e", 0.3621, 0.0346, 0.25]], "relaxed_in": "r²SCAN+U (U = 2.4 eV on Ni)", "starting_structure": "a calculated one from the Alexandria database"}, "values": {"band_gap_eV": 3.79, "gap_type": "indirect", "valence_top_at": "near k = (0.15, 0.5, −0.22)", "conduction_bottom_at": "zone-boundary point k = (0.5, 0.5, −0.5)", "least_direct_gap_eV": 3.92, "least_direct_gap_at": "near k = (0.3, 0.43, −0.36)", "band_gap_with_spin_orbit_eV": 3.5, "sizes_of_the_largest_moments_within_atomic_spheres_μB": {"Ni": 1.73}}, "ground_state": {"method": "r²SCAN+U", "program": "dft", "energy_above_hull_meV_per_atom": 61, "band_gap_eV": 2.98, "band_gap_with_spin_orbit_eV": 2.69, "magnetic_order": "antiferromagnetic"}, "notes_on_the_results": {"notes": ["The gap with spin–orbit coupling is HSE06's, less the 0.29 eV that the coupling takes from the gap in r²SCAN+U on this structure."]}, "run_times": {"this_property": ["HSE06 single point with band energies (20 atoms, 36 k-points, bands at 11 k-points, spin-polarised): 1.7 min on 16 vCPUs (AMD EPYC)."]}}